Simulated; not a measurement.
{"formula": "Na3Tm3ZrS8", "space_group": "R-3m", "property": "Bader charges", "method": {"name": "r²SCAN, with Bader's analysis of the density", "program": "our DFT code", "known_error": "In our tests on ten compounds of lanthanides with 4f in the core, our DFT code's charge on the lanthanide was 0.03 to 0.08 e higher than VASP's, and no other element's differed by more."}, "notes": ["Sites are numbered by element in the order of the structure's list, and are given only where an element's atoms differ by 0.05 e or more.", "A Bader charge is not an oxidation state: in a salt it's usually smaller, and in an alloy it also counts how the atoms share the space.", "Our own script averages the atoms' charges, and gives any maximum of the density on a bond between two like atoms of a non-metal or metalloid to those atoms.", "The remaining notes are on the crystal's structure and ground state.", "Tm is calculated as trivalent, with its 4f electrons held in the core, so their moment and levels are left out. Its PAW file is pslibrary's, regenerated with an added f projector that was set by agreement with VASP.", "Tm's empty 4f level may really lie below the conduction band, and narrow the gap.", "The gap in r²SCAN is usually too narrow, unless a real 4f level lies inside it."], "structure": {"cell": {"a": 7.737, "c": 19.967}, "sites": [["Na", "9d", 0.5, 0, 0.5], ["Tm", "9e", 0.5, 0, 0], ["Zr", "3a", 0, 0, 0], ["S", "6c", 0, 0, 0.2583], ["S", "18h", 0.1605, 0.8395, 0.0726]], "relaxed_in": "r²SCAN", "starting_structure": "a calculated one from the Alexandria database"}, "values": {"mean_charges_e": {"Na": 0.87, "Tm": 1.98, "Zr": 2.24, "S": -1.35}, "charges_of_unlike_sites_e": {"S1": -1.42, "S2": -1.33}, "mean_basin_volumes_Å3": {"Na": 9.3, "Tm": 14.2, "Zr": 12.4, "S": 32.4}}, "ground_state": {"method": "r²SCAN", "program": "our DFT code", "energy_above_hull_meV_per_atom": 0, "magnetic_order_without_4f_moments": "none"}, "run_times": {"this_property": ["Our DFT code, r²SCAN single point with Bader charges (15 atoms, 5×5×5 k-mesh): 16 s on 4 vCPUs (AMD EPYC)."]}}